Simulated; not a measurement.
{"formula": "CuSO4·5H2O", "space_group": "P-1", "property": "a U for most anions' p and metals' d shells, and the gap", "method": {"name": "ACBN0, starting from the crystal as relaxed in r²SCAN+rVV10", "program": "Octopus 16.4; Quantum ESPRESSO 7.5", "run_in": "PBEsol+U by ACBN0", "as_run": ["Octopus calculated a U, less its J, for each shell below, from its own orbitals and occupations by ACBN0, self-consistently in PBEsol, starting from the ground state's magnetic order, without spin–orbit coupling and with no atom moved."], "by_quantity": ["band gap: PBEsol with ACBN0's U's"], "in_general": "ACBN0 gives most anions' p shells and most metals' filled or filling d shells a U, from their Hartree–Fock energy, self-consistently in PBEsol without spin–orbit coupling. Its orbitals aren't orthogonalised, which can change gaps by 1 eV. A magnet starts from its ground state's order, and its orbitals' states aren't searched. On 67 crystals, four magnetic, our tests missed measured gaps by 0.5 eV on average, and by up to 2.4. Octopus calculates the U's and the bands, and Quantum ESPRESSO checks the gap with the same U's. Our own scripts read the gaps from them.", "caveats": ["These electrons may settle in several states, and Octopus can't search for the lowest, so the gap may be that of a higher one."]}, "notes": ["Octopus calculated a U, less its J, for each shell below, from its own orbitals and occupations by ACBN0, self-consistently in PBEsol, starting from the ground state's magnetic order, without spin–orbit coupling and with no atom moved.", "The band edges were sought on the k-mesh, and at the ground state's own edges and nearest valleys.", "These electrons may settle in several states, and Octopus can't search for the lowest, so the gap may be that of a higher one."], "structure": {"cell": {"a": 5.948, "b": 6.005, "c": 10.464, "alpha": 77.26, "beta": 82.44, "gamma": 72.66}, "sites": [["Cu", "1a", 0, 0, 0], ["Cu", "1g", 0, 0.5, 0.5], ["H", "2i", 0.0792, 0.1904, 0.7054], ["H", "2i", 0.1222, 0.3093, 0.0946], ["H", "2i", 0.16, 0.6358, 0.8835], ["H", "2i", 0.2237, 0.788, 0.5136], ["H", "2i", 0.24, 0.6039, 0.6489], ["H", "2i", 0.2988, 0.9026, 0.3063], ["H", "2i", 0.3293, 0.1703, 0.6247], ["H", "2i", 0.333, 0.0974, 0.3737], ["H", "2i", 0.3391, 0.1824, 0.8735], ["H", "2i", 0.4267, 0.8942, 0.8896], ["S", "2i", 0.3813, 0.5109, 0.216], ["O", "2i", 0.0165, 0.7329, 0.9242], ["O", "2i", 0.1356, 0.6929, 0.5789], ["O", "2i", 0.1572, 0.2052, 0.6173], ["O", "2i", 0.2106, 0.7491, 0.1874], ["O", "2i", 0.2909, 0.0345, 0.8967], ["O", "2i", 0.3388, 0.3949, 0.3531], ["O", "2i", 0.3662, 0.3617, 0.1237], ["O", "2i", 0.3699, 0.9248, 0.3797], ["O", "2i", 0.3747, 0.4585, 0.8008]], "relaxed_in": "r²SCAN+rVV10", "starting_structure": "a calculated one from the Materials Project"}, "values": {"band_gap_by_ACBN0_in_eV": 2.5, "mean_U_of_the_most_electronegative_anion's_p_shell_by_ACBN0_in_eV": 7.8}, "notes_on_the_results": {"notes": ["Hubbard U: Cu1 3d 3.38, Cu2 3d 3.42, O1 2p 8.42, O2 2p 8.54, O3 2p 8.60, O4 2p 6.76, O5 2p 8.60, O6 2p 6.58, O7 2p 7.03, O8 2p 8.79, O9 2p 7.19 and S 3p 0.41 eV. No other shell gets one. A state counts towards a U by its share on that shell, so the U is smaller, often by half, where the shell's band mixes with another.", "Band gap: those U's give 2.50 eV (Quantum ESPRESSO, which checks it, gives 2.45 eV). In plain PBEsol, on the same structure, the gap is 0.72 eV.", "Moments in those shells, with the ground state's in atomic spheres after them: Cu1 3d 0.68 (0.77) and Cu2 3d 0.68 (0.74) μB.", "Some spins have turned over, so the magnetic order is no longer the ground state's."]}, "run_times": {"this_calculation": ["Octopus, PBEsol ACBN0 self-consistent DFT+U ground state with a second run without U (42 atoms, 32 k-points, 36×36×62 real-space grid, spin-polarised): 65 min on 60 vCPUs (Intel Xeon)."]}}